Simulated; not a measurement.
{"formula": "AgPdTe2", "space_group": "Pmma", "property": "relaxed structure and formation energy", "method": {"name": "r²SCAN", "program": "dft", "known_error": "On compounds other than oxides and halides in our tests, it missed measured formation enthalpies by 0.06 eV per atom and volumes by 1.6% on average. Its competing phases and elements may have used any of our builds. Put on one zero, their energies agreed within 0.13 meV per atom in nine of ten, but about one magnetic run in fifty ended in another state."}, "notes": ["A learned potential took the relaxation's first steps, and DFT finished it. No distortion of lower symmetry was looked for, except any that an order of spins or orbitals brings, so the crystal may be unstable against one.", "The values with spin–orbit coupling rest on a further run, with no atom moved. All the others leave it out.", "The hull is built from a list of measured and predicted phases of these elements, in the same method. Most of those were relaxed by a learned potential and then loosely by DFT, which in a few left the potential's cell as it was.", "In our tests the cohesive energies of 22 transition metals missed by 0.4 eV per atom on average, and a compound carries its elements' errors in proportion.", "The states at the Fermi level are averaged over about 0.1 eV.", "A label such as Te1 counts that element's sites, in the structure's order.", "The formation energy is relative to fcc Ag, fcc Pd (ferromagnetic in r²SCAN, unlike the real metal; the moments lower that metal by about 10 meV per Pd atom) and trigonal Te.", "Our list of phases has no other structure of this formula, so none was compared."], "structure": {"cell": {"a": 5.806, "b": 4.276, "c": 7.571}, "sites": [["Ag", "2a", 0, 0, 0], ["Pd", "2d", 0, 0.5, 0.5], ["Te", "2e", 0.25, 0, 0.3541], ["Te", "2f", 0.25, 0.5, 0.8122]], "relaxed_in": "r²SCAN", "before_relaxation": {"source": "a calculated one from the Alexandria database", "space_group": "Pmma", "cell": {"a": 5.798, "b": 4.324, "c": 7.605}, "sites": [["Ag", "2a", 0, 0, 0], ["Pd", "2d", 0, 0.5, 0.5], ["Te", "2e", 0.25, 0, 0.3538], ["Te", "2f", 0.25, 0.5, 0.8117]]}}, "values": {"formation_energy_eV_per_atom": -0.193, "energy_above_hull_meV_per_atom": 64, "cohesive_energy_eV_per_atom": 3.07, "band_gap_eV": 0.0, "states_at_fermi_level_per_eV_per_atom": 0.48, "unenhanced_sommerfeld_coefficient_mJ_per_K2_per_mol_of_atoms": 1.13, "density_g_per_cm3": 8.3, "volume_Å3_per_atom": 23.49, "magnetic_order": "none", "formation_energy_with_spin_orbit_eV_per_atom": -0.189, "band_gap_with_spin_orbit_eV": 0.0, "states_at_fermi_level_with_spin_orbit_per_eV_per_atom": 0.5, "dimensions_of_bonding": 3, "is_polar": false, "nearest_neighbours_Å": {"Pd–Te": 2.77, "Ag–Ag": 2.9}, "neighbours": {"Ag": "2 Ag at 2.90 Å and 6 Te (4 at 2.95 and 2 at 3.05 Å) [AgTe₆ octahedron, angles 79 to 101°]", "Pd": "6 Te (2 at 2.77 and 4 at 2.81 Å) and 2 Pd at 2.90 Å [PdTe₆ octahedron, angles 81 to 99°]", "Te1": "4 Pd at 2.81 Å and 2 Ag at 3.05 Å", "Te2": "2 Pd at 2.77 Å and 4 Ag at 2.95 Å"}, "lowest_mixture_of_other_formulas": [{"formula": "PdTe2", "space_group": "P-3m1", "share_of_atoms": 0.469, "formation_energy_eV_per_atom": -0.334, "structure_is_from": "the Materials Project"}, {"formula": "Ag2Te", "space_group": "P2_1/c", "share_of_atoms": 0.375, "formation_energy_eV_per_atom": -0.103, "structure_is_from": "our own calculations"}, {"formula": "Pd3Te2", "space_group": "R32", "share_of_atoms": 0.156, "formation_energy_eV_per_atom": -0.398, "structure_is_from": "OQMD"}], "energy_above_that_mixture_meV_per_atom": 64}, "notes_on_the_results": {"notes": ["Through its 6 Te, Ag shares faces with 2 Ag, edges with 2 Ag and 4 Pd, and corners with 4 Ag (Ag–Te–Ag 122°) and 8 Pd. Through its 6 Te, Pd shares faces with 2 Pd, edges with 4 Ag and 2 Pd, and corners with 8 Ag and 4 Pd (Pd–Te–Pd 134°).", "No lower state came from starting with parallel or opposed spins."]}, "run_times": {"relaxation_and_ground_state": ["The learned potential PET-MAD, first guess at the structure, which DFT may not use (8 atoms): 12 s on 4 vCPUs (Intel Xeon).", "r²SCAN single point, 9 runs (8 atoms): from 9 s (48 k-points, spin-polarised) to 24 s (480 k-points) on 4 vCPUs (AMD EPYC), summing to 2.1 min.", "r²SCAN single point, 4 runs (16 atoms, spin-polarised, light settings): from 13 s (96 k-points) to 24 s (105 k-points) on 16 vCPUs (AMD EPYC), summing to 65 s.", "r²SCAN relaxation (8 atoms, 200 k-points, 6 steps): 10 s on 16 vCPUs (AMD EPYC).", "r²SCAN single point with band energies (8 atoms, 240 k-points, bands at 212 k-points): 14 s on 16 vCPUs (AMD EPYC).", "r²SCAN single point with density of states (8 atoms, 108 k-points, 864-point k-mesh for the density of states): 23 s on 4 vCPUs (AMD EPYC).", "r²SCAN+SOC single point with density of states (8 atoms, 108 k-points, 864-point k-mesh for the density of states): 30 s on 16 vCPUs (AMD EPYC).", "Together these used 43 vCPU-minutes."]}}